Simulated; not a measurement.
{"formula": "KP4N7", "space_group": "Pmn2_1", "property": "spin–orbit splittings at the band edges", "method": {"name": "r²SCAN with spin–orbit coupling", "program": "dft", "known_error": "In our tests on 11 semiconductors with no atom heavier than tellurium, r²SCAN's split-off energies were typically 5% under the measured ones (in Carrier and Wei, arXiv:cond-mat/0403409), while its gaps are usually too narrow, and its spin splittings have had only one test against measurement (Sakano et al., arXiv:1205.3005)."}, "notes": ["The bands, and so the gap, were made self-consistent with spin–orbit coupling, with no atom moved.", "Coordinates of k are in the reciprocal axes of the conventional cell.", "The remaining notes are on the crystal's structure and ground state.", "The gap in r²SCAN is typically 20 to 30% too narrow, by our tests."], "values": {"r²SCAN_gap_without_the_coupling_eV": 4.75, "r²SCAN_gap_with_the_coupling_eV": 4.75, "valence_top_at": "near k = (0, 0, 0.42)", "conduction_bottom_at": "near k = (0, 0.01, 0.39)", "valence_spin_splitting_meV": 0, "conduction_spin_splitting_meV": 0}, "structure": {"cell": {"a": 12.15, "b": 4.957, "c": 4.668}, "sites": [["K", "2a", 0, 0.2144, 0], ["P", "4b", 0.1187, 0.6735, 0.4893], ["P", "4b", 0.2477, 0.8211, 0.0154], ["N", "2a", 0, 0.75, 0.6022], ["N", "4b", 0.1339, 0.7494, 0.1586], ["N", "4b", 0.1486, 0.366, 0.5592], ["N", "4b", 0.2152, 0.8765, 0.6616]], "relaxed_in": "r²SCAN", "starting_structure": "a calculated one from the Alexandria database"}, "ground_state": {"method": "r²SCAN", "program": "dft", "energy_above_hull_meV_per_atom": 0, "magnetic_order": "none"}, "notes_on_the_results": {"notes": ["Without the coupling, neither edge is a threefold level that lies clear of the other bands, so no split-off energy is given.", "Spins at the valence edge: the band's two branches lie within 1 meV of each other. The edge lies 0.112 Å⁻¹ from the zone-boundary point k = (0, 0, 0.5), where time reversal makes them meet, and 32 meV higher than the band there. That is more than the splitting, so the edge has been moved by something else, and no linear coefficient describes it.", "Spins at the conduction edge: the band's two branches lie within 1 meV of each other. The edge lies 0.155 Å⁻¹ from the zone-boundary point k = (0, 0, 0.5), where time reversal makes them meet, and 247 meV lower than the band there. That is more than the splitting, so the edge has been moved by something else, and no linear coefficient describes it."]}, "run_times": {"this_property": ["r²SCAN+SOC single point with band energies (24 atoms, 32 k-points, with a search for the band edges over many further k-points): 1.8 min on 16 vCPUs (Intel Xeon)."]}}